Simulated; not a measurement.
{"formula": "TiO2", "space_group": "C2/m", "property": "band gap", "method": {"name": "HSE06, without phonons or spin–orbit coupling, but for the values that name the coupling", "program": "dft", "known_error": "In our tests on 25 oxides of early transition metals to which it gave 2 to 4 eV, HSE06 missed the measured gap, mostly an edge of absorption, by 0.4 eV on average, and was usually too wide."}, "notes": ["HSE06's band edges were sought on its k-mesh, at points where the ground state's bands lie at or near their edges, and where its own levels pointed to a narrower gap. So a place that symmetry doesn't fix is usually taken from those bands, and is only rough.", "Coordinates of k are in the reciprocal axes of the conventional cell.", "The remaining notes are on the crystal's structure and ground state.", "A crystal with this formula and space group has been made, but this one began from another, predicted structure, and needn't have the same arrangement of atoms."], "structure": {"cell": {"a": 14.162, "b": 2.963, "c": 4.703, "beta": 91.51}, "sites": [["Ti", "2a", 0, 0, 0], ["Ti", "4i", 0.3418, 0, 0.484], ["O", "4i", 0.0981, 0, 0.3046], ["O", "4i", 0.2246, 0, 0.7008], ["O", "4i", 0.4367, 0, 0.1878]], "relaxed_in": "r²SCAN", "starting_structure": "a calculated one from the Materials Project"}, "values": {"band_gap_eV": 3.8, "gap_type": "indirect", "valence_top_at": "near k = (0.47, 0, −0.05)", "conduction_bottom_at": "Γ", "least_direct_gap_eV": 3.86, "least_direct_gap_at": "near k = (0.28, 0, −0.03)", "band_gap_with_spin_orbit_eV": 3.8}, "measured": ["Measured on TiO2 (anatase, I41/amd): band gap 3.3 eV (298 K, stated as direct).", "Measured on TiO2 (phase not stated): band gap 3.03 eV (0 K).", "Measured on TiO2 (phase not stated): band gap 3.0 eV (298 K).", "Measured on TiO2 (anatase, I41/amd): smallest direct gap 3.5 eV.", "Measured on TiO2 (anatase, I41/amd): smallest direct gap 3.98 eV (experiment quoted from earlier work)."], "ground_state": {"method": "r²SCAN", "program": "dft", "energy_above_hull_meV_per_atom": 48, "band_gap_eV": 2.63, "magnetic_order": "none"}, "notes_on_the_results": {"notes": ["At their nearest, the two edges' k-points lie 0.22 Å⁻¹ apart.", "Spin–orbit coupling doesn't change the gap in r²SCAN on this structure, and so is taken not to change HSE06's.", "The remaining notes are on the crystal's structure and ground state.", "The crystal lies 48 meV per atom above another structure of this formula, a measured one (COD 7206075) in space group I4_1/amd.", "Another structure of this formula, a measured one (COD 9001681) in space group P4_2/mnm, lies 34 meV per atom below the crystal."]}, "run_times": {"this_property": ["HSE06 single point with band energies (9 atoms, 135 k-points, bands at 9 k-points): 14 s on 16 vCPUs (AMD EPYC).", "r²SCAN+SOC single point with band energies (9 atoms, 135 k-points, with a search for the band edges over many further k-points): 7 s on 16 vCPUs (AMD EPYC).", "Together these used 5.6 vCPU-minutes.", "Of these, the runs added for a study of the band edges with spin–orbit coupling (methods run: r²SCAN+SOC) used 1.9 vCPU-minutes.", "A calculation may also rest on runs that weren't added for it."]}}